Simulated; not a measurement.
{"formula": "CuMgMn3O8", "space_group": "C2/m", "property": "magnetic ground state among collinear orders", "method": {"name": "r²SCAN+U (U = 1.7 eV on Mn)", "program": "dft", "known_error": "On oxides and halides with a U in our tests, it told rightly whether a magnet has a net moment or is an antiferromagnet in 158 of 184, missed measured ordered moments by 0.3 μB on average, and gave an order to 10 of 11 that really have none. Its competing phases and elements may have used any of our builds. Put on one zero, their energies agreed within 0.13 meV per atom in nine of ten, but about one magnetic run in fifty ended in another state."}, "notes": ["The moments are spins alone, and a site's is that within a sphere whose radius is about 0.4 of its atom's shortest bond.", "A label such as Mn1 counts that element's sites, in the structure's order.", "r²SCAN binds monovalent Cu in oxides too weakly against divalent Cu and the metal, by about 0.1 eV for each Cu atom in our test against measurement. So it makes Cu₂O unstable against CuO and Cu, though the real one is stable."], "caution": "Some of these results are doubtful; see the notes after them.", "values": {"magnetic_order": "ferrimagnetic", "kind_of_order_is_decided_in_this_method": true, "net_moment_μB_per_formula_unit": 8.0, "magnetisation_T": 0.66, "site_moments_μB": {"Cu": -0.95, "Mn1": 3.41, "Mn2": 2.67, "O1": -0.21, "O2": 0.03, "O3": -0.19}, "list_of_orders": [{"order": "the ground state's order (spins opposed in all of the Cu–Mn1 pairs at 2.84 Å, none of the Mn2–Mn2 pairs at 2.86 Å and all of the Cu–Mn2 pairs at 2.93 Å)", "energy_meV_per_magnetic_atom": -59}, {"order": "spins opposed in half of the Cu–Mn1 pairs at 2.84 Å, none of the Mn2–Mn2 pairs at 2.86 Å and all of the Cu–Mn2 pairs at 2.93 Å", "energy_meV_per_magnetic_atom": -46}, {"order": "spins opposed in half of the Cu–Mn1 pairs at 2.84 Å, none of the Mn2–Mn2 pairs at 2.86 Å and half of the Cu–Mn2 pairs at 2.93 Å", "energy_meV_per_magnetic_atom": -39}, {"order": "parallel spins", "energy_meV_per_magnetic_atom": 0}]}, "structure": {"cell": {"a": 10.244, "b": 5.717, "c": 5.675, "beta": 122.13}, "sites": [["Cu", "2a", 0, 0, 0], ["Mg", "2b", 0, 0.5, 0], ["Mn", "2c", 0, 0, 0.5], ["Mn", "4e", 0.25, 0.25, 0], ["O", "4i", 0.2315, 0, 0.2021], ["O", "4i", 0.2647, 0, 0.7956], ["O", "8j", 0.0296, 0.2318, 0.7757]], "relaxed_in": "r²SCAN+U (U = 1.7 eV on Mn)", "starting_structure": "a calculated one from the Materials Project"}, "ground_state": {"method": "r²SCAN+U", "program": "dft", "energy_above_hull_meV_per_atom": 93}, "notes_on_the_results": {"notes": ["By their coarse meshes of k-points, the list's energies can be several meV off.", "Another structure of this formula, one from the Materials Project in space group Cm, lies 25 meV per atom below the crystal.", "Spins are opposed in all of the Cu–Mn1 pairs at 2.84 Å and in none of the Mn2–Mn2 pairs at 2.86 Å.", "This is the lowest state found from 15 collinear starts. The list's distances and energies, per Cu or Mn atom, are from rougher runs with fewer k-points, on the structure relaxed from parallel spins. With the two compared states relaxed and with the full k-points, this state lies 60 meV per Cu or Mn atom below parallel spins. The list leaves out further states, from −35 up.", "The electrons with a U may settle in several states, and this is the lowest that a search found in this cell.", "The crystal has moments on Cu, which has no U, and in our tests on such compounds the gap in r²SCAN+U was typically a third of HSE06's."]}}